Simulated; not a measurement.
{"formula": "Ti3GeC2", "space_group": "P6_3/mmc", "property": "the elastic constants, and the bulk, shear and Young's moduli", "method": {"name": "small strains, starting from the crystal as relaxed in OFR2", "program": "VASP 6.6.1", "run_in": "OFR2", "as_run": ["VASP strained the relaxed crystal, in OFR2."], "in_general": "The cell is strained slightly along each independent direction, its atoms are relaxed, and the elastic constants are read from the stresses, in the ground state's own method and magnetic order. The moduli are Hill's means for a dense polycrystal at 0 K. They say how a perfect crystal gives at first, and nothing of when it yields or breaks. Our DFT code, VASP or ABINIT gives the forces and stresses, and our own scripts fit the constants to them. Outside our DFT code they also relax the atoms, and they correct VASP's stress for its cutoff."}, "notes": ["VASP strained the relaxed crystal, in OFR2."], "structure": {"cell": {"a": 3.082, "c": 17.708}, "sites": [["Ti", "2a", 0, 0, 0], ["Ti", "4f", "1/3", "2/3", 0.1334], ["Ge", "2b", 0, 0, 0.25], ["C", "4f", "1/3", "2/3", 0.5721]], "relaxed_in": "OFR2", "starting_structure": "a calculated one from the Materials Project"}, "values": {"bulk_modulus_in_GPa": 188, "shear_modulus_in_GPa": 135, "Young's_modulus_in_GPa": 326}, "notes_on_the_results": {"notes": ["Elastic constants in GPa (atoms relaxed under strains of about 2%, x along a and y in the plane of a and b): C₁₁ = 374, C₁₂ = 99.2, C₁₃ = 101, C₃₃ = 346, C₄₄ = 136.", "A polycrystal, by Hill's mean: bulk modulus 188 GPa, shear modulus 135 GPa, Young's modulus 326 GPa, Poisson's ratio 0.21."]}, "run_times": {"this_calculation": ["The learned potential PET-OMat, finite-difference Hessian to precondition DFT's relaxation, 4 runs (12 atoms): 9 to 10 s each on 4 vCPUs (AMD EPYC), summing to 39 s.", "VASP, OFR2 relaxation in a fixed cell for the elastic constants, 2 runs (12 atoms, 1,444 k-points, 3 steps): 11 to 13 min each on 16 vCPUs.", "VASP, OFR2 relaxation in a fixed cell for the elastic constants, 2 runs (12 atoms, 1,444 k-points, 5 steps): 41 to 49 min each on 32 vCPUs (AMD EPYC).", "Together these used 55 vCPU-hours."]}}